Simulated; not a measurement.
{"film": "amorphous GeSe₂", "guest": "Ga", "charge": "+1", "method": "Plane-wave PAW DFT in our DFT code, at Γ, in fixed periodic cells with one added atom of the guest. Many starts were proposed by a learned potential, and r²SCAN found every structure here, with a cutoff of 330 eV, coarse grids and a held total spin. Energies are single points at those structures, with a free spin and the program's search for lower electronic states, in r²SCAN, r²SCAN+rVV10 and PBEsol at 570 eV, and in HSE06 and DD-PBE0 at 510 eV. (The cutoffs are smooth, and the program's warnings quote their upper ends, 10% higher.) Another method may prefer another site, spin or path than r²SCAN's. DD-PBE0 is PBE0 with 1/ε∞ of exact exchange, here 0.18. A full shell with a wide gap was tested for a magnetic state only in r²SCAN. There is no spin–orbit coupling, and no thermal or zero-point term. A cell's highest filled and lowest empty Kohn–Sham levels are given where they lie at the guest, shifted for its images, which can put them outside the gap.", "cells": "The film is modelled by 6 periodic cells, with no surface, which were chosen from 10 for a low energy and a wide gap. First a learned NEP potential quenched them from the melt at a median rate of about 0.5 K/ps under 0.3 GPa, and the learned PET-MAD-S 1.6 annealed those. r²SCAN, in an earlier build of our DFT code, then aged each by keeping whichever of over 100 local disturbances lowered it, and r²SCAN+rVV10 relaxed it to zero stress. This record uses 3 of them. ", "check_against_measurements": "This film and charge haven't been checked. In the method's main check, which it missed, singly charged ions' barriers in SiO₂ and As₂Se₃ were about a quarter too low. Six looser comparisons were from 56% too low to 31% too high, and four disputed or doubtful measurements were missed by factors of 2 to 9.", "known_errors": "Cells' barriers scatter by a median 21% of their mean. A missed chain leaves a barrier too high, and a missed site too low. Searched twice as hard from another seed, 11 barriers under 2.8 eV moved by a mean of 7% (37% at worst). Higher ones are usually too high: 11 moved by a mean of 12% (39% at worst), mostly downwards. The RPA, at r²SCAN's structures, differed from 113 full shells' barriers by a mean of 4%, and VASP's r²SCAN from 14 barriers by 1%. In cells four times as large, 9 barriers at charge +1 moved by a mean of 1.4%, and 3 other saddles weren't found again. Real films have rarer and deeper traps, and other defects, than a few small cells do.", "film_alone": {"atoms_in_a_cell": {"Ge": 34, "Se": 68}, "density_g_per_cm3": 4.15, "r²SCAN_permittivity_at_Γ_as_a_median_of_three_cells": {"static": 7.86, "optical": 5.7}, "flaws_summed_over_these_cells": {"Ge with 2 bonds": 5, "Ge with 3 bonds": 3, "Se with 3 bonds": 4, "Se with 1 bonds": 1}}, "definitions": "A cell's barrier is the highest top on the lowest chain of hops found that takes the guest from its lowest site to a site at least 10 Å away, and counts from the lowest site. The search, in r²SCAN, pulled the guest from the low sites in many directions, ran elastic bands between some of them, converged the saddles that mattered, and relaxed to both sides of each. The other methods were run only at the first site and r²SCAN's one or two highest tops, so they can miss their own highest. It's that atom's own barrier, with no field and no other defect. The charge is the whole cell's, and the barrier has no correction for its images. The film's strain energy is that of its atoms as they stand, with the guest taken away, over the untouched film. Its lasting change compares the last site with the first, each emptied and relaxed. Two of the film's atoms count as bonded up to 0.33 Å over their covalent radii's sum, unless both are Si, Ge, B or P and they share two or more N, O or C neighbours. A bond is listed as broken or made only if their distance also changes by over 0.5 Å, and a metal's contacts with metals, Si or Ge aren't listed.", "this_charge's_mean_energy_over_the_stablest_at_mid-gap_eV": {"r²SCAN": 0.0, "HSE06": 0.0}, "mean_barrier_eV": {"r²SCAN": 1.61, "r²SCAN+rVV10": 1.61, "PBEsol": 1.4, "HSE06": 1.56, "DD-PBE0": 1.5}, "methods_spread_percent_of_r²SCAN's": 13, "methods_agree_on_the_cells'_order": true, "rates": {"about": "log₁₀ of the rate a second of such a move, from each method's mean barrier, with an assumed prefactor of 10¹³ a second, no field, and the film and the charge unchanged. An error of 0.2 eV is 1.5 powers of ten at 400 °C.", "100 °C": {"r²SCAN": -8.7, "r²SCAN+rVV10": -8.7, "PBEsol": -5.9, "HSE06": -8.1, "DD-PBE0": -7.3, "r²SCAN's_slowest_and_fastest_cells": [-10.5, -6.9]}, "400 °C": {"r²SCAN": 0.9, "r²SCAN+rVV10": 0.9, "PBEsol": 2.5, "HSE06": 1.3, "DD-PBE0": 1.8, "r²SCAN's_slowest_and_fastest_cells": [0.0, 2.0]}}, "by_cell": {"cell 1": {"search": "6 paths that a learned potential proposed, 212 pulls (36 of them drawing together atoms of the film that had lost a bond) and 8 bands met 142 sites and 30 converged saddles, in 13,396 force calls, of which the last 3,805 gained little or nothing.", "barrier_eV": {"r²SCAN": 1.62, "r²SCAN+rVV10": 1.64, "PBEsol": 1.39, "HSE06": 1.47, "DD-PBE0": 1.41}, "r²SCAN": {"lowest_site": {"film's_bonds_changed": {"broken": {"Ge–Se": 1, "Se–Se": 1}, "made": {"Ge–Se": 1}}, "neighbours_Å": "Se 2.34, Se 2.35, Se 2.44, Se 2.60", "guest's_Bader_charge_e": 1.06, "cell's_moment_μB": 0, "film's_strain_energy_eV": 2.25, "atoms_within_3.6_Å_of_the_guest_xyz": "Se 1.96 0.05 -1.28; Se -1.72 0.46 -1.54; Se 0.05 -2.36 0.64; Se 0.28 1.40 2.17; Ge 1.57 2.12 -2.27; Ge 2.03 -1.79 2.24"}, "highest_top": {"distance_from_the_lowest_site_Å": 8.1, "film's_bonds_changed_since_then": {"broken": {"Ge–Se": 1}, "made": {"Ge–Se": 1, "Se–Se": 1}}, "neighbours_Å": "Se 2.72, Se 2.95", "guest's_Bader_charge_e": 0.6, "cell's_moment_μB": 0, "film's_strain_energy_eV": 0.42, "atoms_within_3.6_Å_of_the_guest_xyz": "Se -0.55 -2.65 -0.21; Se 1.06 -0.39 2.73; Se -0.76 2.95 0.80; Se 1.04 -1.25 -2.76; Se -2.47 -0.31 2.37; Se 3.45 0.07 -0.11"}, "hops": [{"top_eV": 1.32, "top_is": "the highest point of a pull or a band, as no saddle converged", "neighbours_at_the_top_Å": "Se 2.34, Se 2.36, Se 2.41", "next_site_eV": 1.11, "neighbours_there_Å": "Se 2.42, Se 2.46, Se 2.49, Ge 2.65", "guest_moves_Å": 2.4, "film's_largest_move_Å": 1.5, "lesser_sites_passed": 1}, {"top_eV": 1.31, "neighbours_at_the_top_Å": "Se 2.65, Ge 2.67, Se 2.71, Se 2.77", "next_site_eV": 1.14, "neighbours_there_Å": "Se 2.83, Se 2.84, Ge 2.90, Se 2.94, Se 2.98", "guest_moves_Å": 1.9, "film's_largest_move_Å": 0.8}, {"top_eV": 1.58, "neighbours_at_the_top_Å": "Se 2.72, Se 2.91", "next_site_eV": 1.2, "neighbours_there_Å": "Se 2.72, Se 2.75, Se 2.77, Se 2.93", "guest_moves_Å": 3.0, "film's_largest_move_Å": 0.3}, {"top_eV": 1.62, "neighbours_at_the_top_Å": "Se 2.72, Se 2.95", "next_site_eV": 1.35, "neighbours_there_Å": "Se 2.80, Se 2.82, Se 2.87", "guest_moves_Å": 3.5, "film's_largest_move_Å": 1.9, "lesser_sites_passed": 1}, {"top_eV": 1.5, "neighbours_at_the_top_Å": "Se 2.73, Se 2.83, Se 2.87, Se 2.99", "next_site_eV": 1.38, "neighbours_there_Å": "Se 2.81, Se 2.85, Se 2.87, Se 2.95", "guest_moves_Å": 2.6, "film's_largest_move_Å": 0.7}], "film's_bonds_changed_at_the_end": {"broken": {"Ge–Se": 1}, "made": {"Ge–Se": 1, "Se–Se": 1}}, "lasting_change_in_the_film_eV": 0.05}}, "cell 2": {"search": "7 paths that a learned potential proposed, 115 pulls (11 of them drawing together atoms of the film that had lost a bond) and 13 bands met 100 sites and 25 converged saddles, in 8,946 force calls, of which the last 3,940 gained little or nothing.", "barrier_eV": {"r²SCAN": 1.48, "r²SCAN+rVV10": 1.45, "PBEsol": 1.1, "HSE06": 1.49, "DD-PBE0": 1.41}, "r²SCAN": {"lowest_site": {"film's_bonds_changed": {"broken": {"Ge–Se": 4, "Se–Se": 1}, "made": {"Ge–Se": 3}}, "neighbours_Å": "Se 2.33, Se 2.40, Se 2.42, Se 2.76", "guest's_Bader_charge_e": 1.06, "cell's_moment_μB": 0, "film's_strain_energy_eV": 2.85, "atoms_within_3.6_Å_of_the_guest_xyz": "Se -1.66 1.44 0.74; Se 0.20 -2.22 0.88; Se 1.99 1.12 -0.78; Se -1.19 -0.03 -2.49; Ge 2.39 -1.88 1.70; Ge 2.85 1.62 1.33"}, "highest_top": {"distance_from_the_lowest_site_Å": 1.7, "film's_bonds_changed_since_then": {"broken": {"Ge–Se": 3}, "made": {"Ge–Se": 4, "Se–Se": 1}}, "neighbours_Å": "Se 2.68, Se 2.68, Se 2.74", "guest's_Bader_charge_e": 0.61, "cell's_moment_μB": 0, "highest_filled_level": {"share_on_the_guest": 0.21}, "film's_strain_energy_eV": 0.68, "atoms_within_3.6_Å_of_the_guest_xyz": "Se 0.39 -1.95 -1.78; Se -0.43 2.41 1.11; Se -0.72 -1.48 2.20; Se 2.80 -0.69 1.13; Se -2.52 0.64 -1.95; Ge -1.58 0.87 2.85; Ge 1.41 -0.99 3.08; Ge -1.73 -1.46 -2.76"}, "hops": [{"top_eV": 1.23, "neighbours_at_the_top_Å": "Se 2.36, Se 2.40, Se 2.44, Ge 2.70", "next_site_eV": 0.87, "neighbours_there_Å": "Se 2.40, Ge 2.48, Se 2.66, Se 2.87", "guest_moves_Å": 2.1, "film's_largest_move_Å": 1.8, "lesser_sites_passed": 1}, {"top_eV": 1.41, "neighbours_at_the_top_Å": "Se 2.45, Se 2.89, Se 2.92", "next_site_eV": 0.77, "neighbours_there_Å": "Se 2.80", "guest_moves_Å": 4.6, "film's_largest_move_Å": 2.2, "lesser_sites_passed": 3}, {"top_eV": 1.48, "neighbours_at_the_top_Å": "Se 2.68, Se 2.68, Se 2.74", "next_site_eV": 0.9, "neighbours_there_Å": "Se 2.80, Se 2.83, Se 2.83", "guest_moves_Å": 6.9, "film's_largest_move_Å": 0.5, "lesser_sites_passed": 1}, {"top_eV": 1.3, "neighbours_at_the_top_Å": "Se 2.70", "next_site_eV": 0.87, "neighbours_there_Å": "Se 2.79, Se 2.89", "guest_moves_Å": 5.4, "film's_largest_move_Å": 0.4, "lesser_sites_passed": 3}, {"top_eV": 1.33, "neighbours_at_the_top_Å": "Se 2.81, Se 2.84, Se 2.94", "next_site_eV": 0.94, "neighbours_there_Å": "Se 2.86", "guest_moves_Å": 7.1, "film's_largest_move_Å": 0.5, "lesser_sites_passed": 3}, {"top_eV": 1.2, "neighbours_at_the_top_Å": "Se 2.89, Se 2.92", "next_site_eV": 1.08, "neighbours_there_Å": "Se 2.80", "guest_moves_Å": 4.4, "film's_largest_move_Å": 0.5, "lesser_sites_passed": 2}], "film's_bonds_changed_at_the_end": {"broken": {"Ge–Se": 3}, "made": {"Ge–Se": 4, "Se–Se": 1}}, "lasting_change_in_the_film_eV": -1.17}}, "cell 3": {"search": "8 paths that a learned potential proposed, 132 pulls and 4 bands met 110 sites and 28 converged saddles, in 8,124 force calls, of which the last 3,670 gained little or nothing.", "barrier_eV": {"r²SCAN": 1.74, "r²SCAN+rVV10": 1.73, "PBEsol": 1.72, "HSE06": 1.73, "DD-PBE0": 1.68}, "r²SCAN": {"lowest_site": {"film's_bonds_changed": {"broken": {"Ge–Se": 2}, "made": {"Ge–Se": 1}}, "neighbours_Å": "Se 2.36, Se 2.39, Se 2.46, Se 2.49", "guest's_Bader_charge_e": 1.07, "cell's_moment_μB": 0, "film's_strain_energy_eV": 2.59, "atoms_within_3.6_Å_of_the_guest_xyz": "Se -2.15 0.37 0.90; Se 1.76 1.17 1.10; Se 0.82 -2.29 -0.35; Se 0.32 0.99 -2.26; Ge 1.76 2.39 -0.89; Ge 1.66 -1.28 -2.62"}, "highest_top": {"distance_from_the_lowest_site_Å": 10.0, "film's_bonds_changed_since_then": {"broken": {"Ge–Se": 1}, "made": {"Ge–Se": 2}}, "neighbours_Å": "Se 2.99", "guest's_Bader_charge_e": 0.63, "cell's_moment_μB": 0, "film's_strain_energy_eV": 0.13, "atoms_within_3.6_Å_of_the_guest_xyz": "Se -2.12 0.47 -2.05; Se -2.04 -2.11 1.21; Se 1.68 2.74 1.03; Se 1.45 -2.67 1.64"}, "hops": [{"top_eV": 1.34, "neighbours_at_the_top_Å": "Se 2.34, Se 2.36, Se 2.41, Ge 2.66, Ge 2.95", "next_site_eV": 0.87, "neighbours_there_Å": "Se 2.37, Ge 2.45, Se 2.48, Se 2.58", "guest_moves_Å": 1.8, "film's_largest_move_Å": 2.0, "lesser_sites_passed": 1}, {"top_eV": 1.6, "neighbours_at_the_top_Å": "Se 2.31, Ge 2.41, Se 2.48", "next_site_eV": 0.68, "neighbours_there_Å": "Se 2.38, Ge 2.41, Se 2.42, Se 2.69", "guest_moves_Å": 2.4, "film's_largest_move_Å": 1.3, "lesser_sites_passed": 1}, {"top_eV": 1.06, "neighbours_at_the_top_Å": "Se 2.39, Se 2.40, Ge 2.59, Se 2.68, Se 2.90", "next_site_eV": 0.6, "neighbours_there_Å": "Se 2.37, Se 2.41, Se 2.49, Se 2.57, Ge 2.99", "guest_moves_Å": 0.6, "film's_largest_move_Å": 1.3}, {"top_eV": 1.39, "neighbours_at_the_top_Å": "Se 2.31, Se 2.34, Se 2.53, Ge 2.71, Se 2.98", "next_site_eV": 0.93, "neighbours_there_Å": "Se 2.35, Se 2.37, Se 2.48, Se 2.51, Ge 2.99", "guest_moves_Å": 2.7, "film's_largest_move_Å": 1.2}, {"top_eV": 1.36, "neighbours_at_the_top_Å": "Se 2.48, Se 2.50, Se 2.64, Se 2.71", "next_site_eV": 1.01, "neighbours_there_Å": "Se 2.58, Se 2.90", "guest_moves_Å": 4.0, "film's_largest_move_Å": 1.5, "lesser_sites_passed": 3}, {"top_eV": 1.74, "neighbours_at_the_top_Å": "Se 2.99", "next_site_eV": 1.56, "neighbours_there_Å": "Se 2.87", "guest_moves_Å": 5.5, "film's_largest_move_Å": 0.4, "lesser_sites_passed": 1}], "film's_bonds_changed_at_the_end": {"broken": {"Ge–Se": 1}, "made": {"Ge–Se": 2}}, "lasting_change_in_the_film_eV": -0.7}}}, "doubts": ["Some of these results are doubtful; see the notes after them."], "notes_on_the_results": {"doubts": ["At the lowest site in cell 1, the guest binds to or undoes a flaw of the cell's own (Ge with 2 bonds), which may hold some of the charge, and may be rarer in a real film.", "At the lowest site in cell 2, the guest binds to or undoes a flaw of the cell's own (Ge with 2 bonds, Se with 3 bonds), which may hold some of the charge, and may be rarer in a real film.", "At the lowest site in cell 3, the guest binds to or undoes a flaw of the cell's own (Se with 1 bonds), which may hold some of the charge, and may be rarer in a real film."]}, "run_times": ["further relaxations at one charge, in r²SCAN at the searches' cutoff, in our DFT code, 3 runs (103 atoms): 109 to 147 s each on one H100.", "a stretch of the search for hops, in r²SCAN at the searches' cutoff, in our DFT code, 6 runs (103 atoms): 449 to 827 s each on one H100.", "searches for saddles and their ends with a learned potential, and not DFT, 6 runs (103 atoms): 122 to 598 s each on one shared H100.", "saddles from proposed paths, in r²SCAN at the searches' cutoff, in our DFT code, 3 runs (103 atoms): 182 to 234 s each on one H100.", "single points in r²SCAN, with the search for lower states, in our DFT code, 12 runs (102 to 103 atoms): 147 to 2,515 s each on 8 vCPUs (AMD EPYC 9755).", "single points in r²SCAN, then r²SCAN+rVV10, then PBEsol, with the search for lower states, in our DFT code, 9 runs (103 atoms): 280 to 753 s each on 8 vCPUs (AMD EPYC 9755).", "single points in HSE06, then DD-PBE0, with the search for lower states, in our DFT code, 9 runs (103 atoms): 27 to 67 s each on one H100.", "relaxations of the film with the guest taken out, in r²SCAN at the searches' cutoff, in our DFT code, 3 runs (102 atoms): 555 to 622 s each on 4 vCPUs (AMD EPYC 9755).", "bands that could complete a lower chain, in r²SCAN at the searches' cutoff, in our DFT code (103 atoms): 75 s on one H100."]}